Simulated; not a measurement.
{"subject": "A step of wet etching: the In–P bond of InCl₂(H₂O)–PH₂, attacked in water by HF, with 3 further water molecules", "context": "The cluster is a free molecule that stands for one site of InP, with no lattice to hold it. A metal starts with at most four neighbours here, fewer than it has in many solids, and so may react far more easily than its film. Its levels include its uptake of water, which is taken to be fast, so they aren't like for like with a nonmetal's. It can take up only the case's own few waters, which it shares with any second metal, so it may still have too few. The etchant is met in dilute HF. Clusters and etchants are crossed systematically, so this needn't be a workable etch, and one step's rate isn't a film's etch rate.", "cluster_smiles": "[OH2]->[In:1]([Cl])([Cl])[PH2:2]", "etchant_smiles": "[FH:3]", "numbered_atoms": "1 is the centre, 2 leaves it, and 3 or an atom like it attacks. Protons on N, O, S and halogens are free to move, so the names are of the starting forms.", "total_charge": 0, "method": {"search": "A learned potential (OrbMol-v2), with a correction for the solvent that we fitted to DFT, searched at random for the complexes, intermediates and saddles, with protons passing directly or by way of the other molecules. It kept only paths on which the named etchant breaks the named bond, though a water may bind the centre too, and which leave the cluster's other bonds whole. So an attack by another of the molecules, on another bond or on a capping group may be faster. Most of that search ran on a quicker network that we taught to copy the potential, which then refined the lowest. A second search tried more of the waters on each metal, and other ways of sharing them and their protons, at the minima and saddles of the likelier paths, and a third did so again at those that then seemed to decide the barrier. DFT converged those that seemed clearly lower, and ωB97M-V chose among them. B3LYP-D4 binds each of a metal's ligands about 10 kJ/mol more weakly than ωB97M-V. That, and its liking for H₃O⁺, were then allowed for in choosing those forms, the paths and the side wells. All structures are closed shells, so no path by way of radicals, or of the solid's own electrons and holes, was searched.", "structures_and_vibrations": "B3LYP-D4 in PySCF, in a C-PCM continuum of water with SMD's radii (but at least 2 Å for metals), then converged the lowest candidates, followed each saddle downhill to both its ends by relaxations in short steps, and gave the vibrations, by differences of its forces. Its basis is def2-SVP on H to F, and def2-TZVP on heavier atoms without the main groups' f functions, with diffuse functions on N, chalcogens and halogens. Every structure, vibration and energy here is from DFT or beyond. ", "energies": "Final energies are single points by PySCF, in the def2-TZVPD basis with density fitting, in SMD's continuum of water at 25 °C, with SMD18's radii for Br and I and at least 2 Å for each metal. Elements past Kr have def2's scalar-relativistic core potentials, and there is no other relativity, no spin–orbit coupling and no counterpoise correction. The second continuum is C-PCM, with 1.2 times the van der Waals radii (1.32 Å for H, and at least 2.4 Å for metals) and no surface tensions. The values in a vacuum are on the same structures. There most ions with two or more negative charges don't bind their last electrons, which only the basis holds in. CCSD(T) is a composite estimate of its basis limit in a vacuum, with ωB97M-V's solvation energy added: Hartree–Fock in quadruple zeta, MP2's correlation extrapolated from triple and quadruple zeta (both by PySCF), and Psi4's DLPNO-CCSD(T) less its local MP2 in triple zeta, with its normal cut-offs, but for a tight one on pairs and looser ones on triples. The bases are jun-cc-pV(n+d)Z for H, B to F and Al to Cl, cc-pwCVnZ for the d block, and aug-cc-pwCVnZ less its highest diffuse shell for the heavier p block, with core potentials from Cu on. The d block's outer cores and the heavier p block's d shells are correlated, and other cores are frozen. On 14 small reactions of ours, the local approximation was 0.014 eV (0.6% of their mean size) from canonical CCSD(T) on average, and at most 0.04 eV (3%), and bound every complex a little too weakly.", "charges_and_bond_orders": "Charges, Wiberg's bond orders (both in intrinsic atomic orbitals) and frontier levels are ωB97M-V's in SMD. Atoms are numbered by their lines in that point's own structure, and angles are in degrees.", "free_energies": "A free energy adds to each method's energy the zero-point and thermal terms of a rigid rotor and harmonic oscillator, with Grimme's free-rotor entropy for soft modes, at 1 mol/L. Each state is the lowest arrangement that was found for it, with no symmetry number or entropy of conformers, so values are for one bond. Changes of conformer and of hydrogen bonds, the moves of protons away from an intermediate's centre or within the reactants' and products' complexes, and a metal's uptake of water are all taken to be fast.", "barriers_and_rates": "The barrier is the largest rise in free energy along the path, from the separate reactants, their complex, or any intermediate that is reached before that rise's top. B3LYP-D4, with estimated thermal terms, judges which minima off the path are so reached. But where such a minimum seemed deep enough to raise the barrier, and its way in lay within about 30 kJ/mol of that top, ωB97M-V at 25 °C settles it for all methods. Every method's barrier is along the path that is lowest by ωB97M-V, which needn't be its own lowest. Rates are Eyring's, with no tunnelling or recrossing. The continuum is that of pure water at 25 °C at every temperature, which is a rough stand-in for a hot or concentrated bath, and its own entropy is counted in the energy. Bringing molecules together costs a gas's entropy here, so a barrier from the separate reactants probably grows too fast with temperature, by roughly 15 kJ/mol in 100 K, and these rates give no reliable activation energy."}, "known_errors": "These calculations missed their check against measurements, in every method. On 31 measured rates of molecules in water, ωB97M-V's barriers are 13 kJ/mol (17%) off on average, which is over a hundredfold in rate. It orders 49 of 53 clearly different pairs of molecules' rates rightly, but its differences are about as far off as the measured ones are large. Against 19 etch rates of Si, Ge and their compounds, each taken as one site's barrier, it's 27 kJ/mol (30%) off, and orders only 16 of 21 clear pairs rightly, so it doesn't predict selectivities. Its 22 activation energies are 30 kJ/mol (51%) too low on average. No molecule tested an oxidation, fluoride's attack on Si, or any bond of Si or Ge but Si–O, and nothing tested HfO₂, ZrO₂, a low-k film or any III–V compound but AlN. For metals, ωB97M-V's barriers are 15 kJ/mol (29%) too low on average for eight exchanges on dissolved Al and Ga. Against nine etch rates of metals' oxides they are 44 (54%) too low, and order only 8 of 14 clear pairs rightly. In our own tests, three new searches in place of the one, with an earlier and less thorough way of following them up, moved 102 barriers by 4 kJ/mol (6%) on average, 13 of them by over 10, and by at most 26. Converging and vibrating the structures again in a triple-zeta basis on every atom moved 21 smaller cases' barriers by 1.2 kJ/mol (1.4%) on average, and by at most 4. The forces leave out the grid's response. Adding it, on a finer grid, moved 34 structures' free energies by 0.3 kJ/mol on average (0.4% of a typical barrier), and by at most 3.", "separate_reactants": {"about": "The zero of every level is the cluster alone at 1 mol/L, and the etchant together with its waters at 1 mol/L, each in the continuum. Its metal has taken up no more water there, so the other levels include any that it then binds.", "cluster": {"centre": "In2", "centre's_charge": 1.11, "centre's_neighbours": [{"atoms": "In2–P3", "group": "PH₂, which leaves", "length_ang": 2.5, "bond_order": 0.93, "charge": -0.23}, {"atoms": "In2–O1", "group": "OH₂", "length_ang": 2.284, "bond_order": 0.26, "charge": -0.72, "hydrogen_bonds_accepted": 0, "angle_from_the_leaving_atom": 105}, {"atoms": "In2–Cl4", "group": "Cl", "length_ang": 2.434, "bond_order": 0.69, "charge": -0.54, "hydrogen_bonds_accepted": 0, "angle_from_the_leaving_atom": 123}, {"atoms": "In2–Cl5", "group": "Cl", "length_ang": 2.432, "bond_order": 0.68, "charge": -0.54, "hydrogen_bonds_accepted": 0, "angle_from_the_leaving_atom": 124}], "highest_filled_eV": -9.308, "lowest_empty_eV": 0.065}, "etchant_with_its_waters": {"molecules": "HF + 3 H₂O", "highest_filled_eV": -11.694}}, "mechanism": "binding first: the metal takes a new group, beside its waters or in place of one, and the bond breaks afterwards", "lowest_path_found": [{"point": "the reactants' complex", "molecules": "InH₄POCl₂ + HF + 3 H₂O", "free_energy_at_25_C_kJ_per_mol": {"ωB97M-V": 11.1, "PBE0-D3(BJ)": 5.8, "r²SCAN-D4": 6.5, "LC-ωPBE-D3(BJ)": 10.1, "ωB97M-V in C-PCM": 7.7}, "energy_without_thermal_terms_by_ωB97M-V_kJ_per_mol": -42.9, "centre": "In2", "centre's_charge": 1.1, "centre's_neighbours": [{"atoms": "In2–P5", "group": "PH₂, which leaves", "length_ang": 2.503, "bond_order": 0.93, "charge": -0.22}, {"atoms": "In2–O1", "group": "OH₂", "length_ang": 2.203, "bond_order": 0.33, "charge": -0.76, "hydrogen_bonds_accepted": 0, "angle_from_the_leaving_atom": 110}, {"atoms": "In2–Cl3", "group": "Cl", "length_ang": 2.438, "bond_order": 0.68, "charge": -0.54, "hydrogen_bonds_accepted": 0, "angle_from_the_leaving_atom": 123}, {"atoms": "In2–Cl4", "group": "Cl", "length_ang": 2.472, "bond_order": 0.62, "charge": -0.53, "hydrogen_bonds_accepted": 1, "angle_from_the_leaving_atom": 121}], "imaginary_modes_counted_as_real_per_cm": ["42i"]}, {"point": "saddle 1", "what": "Between the two ends of its descents, H14 moves from F6 to P5.", "unstable_mode_per_cm": "678i", "that_mode_mostly_changes": ["F6–H14", "P5–H14"], "free_energy_at_25_C_kJ_per_mol": {"ωB97M-V": 61.0, "PBE0-D3(BJ)": 62.8, "r²SCAN-D4": 47.0, "LC-ωPBE-D3(BJ)": 49.4, "ωB97M-V in C-PCM": 51.3}, "energy_without_thermal_terms_by_ωB97M-V_kJ_per_mol": 4.5, "centre": "In2", "centre's_charge": 1.18, "centre's_neighbours": [{"atoms": "In2–P5", "group": "PH₃, which leaves", "length_ang": 2.583, "bond_order": 0.66, "charge": -0.01}, {"atoms": "In2–O1", "group": "OH₂", "length_ang": 2.339, "bond_order": 0.23, "charge": -0.74, "hydrogen_bonds_accepted": 0, "angle_from_the_leaving_atom": 89}, {"atoms": "In2–Cl3", "group": "Cl", "length_ang": 2.479, "bond_order": 0.64, "charge": -0.57, "hydrogen_bonds_accepted": 0, "angle_from_the_leaving_atom": 104}, {"atoms": "In2–Cl4", "group": "Cl", "length_ang": 2.489, "bond_order": 0.63, "charge": -0.57, "hydrogen_bonds_accepted": 0, "angle_from_the_leaving_atom": 102}, {"atoms": "In2–O7", "group": "OH₂", "length_ang": 2.327, "bond_order": 0.24, "charge": -0.72, "hydrogen_bonds_accepted": 0, "angle_from_the_leaving_atom": 163}, {"atoms": "In2–O9", "group": "OH₂", "length_ang": 2.339, "bond_order": 0.24, "charge": -0.74, "hydrogen_bonds_accepted": 0, "angle_from_the_leaving_atom": 92}], "other_changing_bonds": [{"atoms": "P5–H14", "length_ang": 1.589, "bond_order": 0.67}, {"atoms": "F6–H14", "length_ang": 1.295, "bond_order": 0.27}]}, {"point": "intermediate 1", "what": "an intermediate with the bond whole, and no new group other than water on the metal", "molecules": "InH₉PO₃Cl₂⁺ + F⁻ + H₂O", "free_energy_at_25_C_kJ_per_mol": {"ωB97M-V": 8.3, "PBE0-D3(BJ)": 18.8, "r²SCAN-D4": 0.3, "LC-ωPBE-D3(BJ)": -3.0, "ωB97M-V in C-PCM": -2.0}, "energy_without_thermal_terms_by_ωB97M-V_kJ_per_mol": -55.7, "centre": "In2", "centre's_charge": 1.23, "centre's_neighbours": [{"atoms": "In2–P5", "group": "PH₃, which leaves", "length_ang": 2.674, "bond_order": 0.5, "charge": 0.22}, {"atoms": "In2–O1", "group": "OH₂", "length_ang": 2.249, "bond_order": 0.3, "charge": -0.74, "hydrogen_bonds_accepted": 0, "angle_from_the_leaving_atom": 170}, {"atoms": "In2–Cl3", "group": "Cl", "length_ang": 2.476, "bond_order": 0.64, "charge": -0.56, "hydrogen_bonds_accepted": 0, "angle_from_the_leaving_atom": 95}, {"atoms": "In2–Cl4", "group": "Cl", "length_ang": 2.473, "bond_order": 0.63, "charge": -0.56, "hydrogen_bonds_accepted": 0, "angle_from_the_leaving_atom": 93}, {"atoms": "In2–O7", "group": "OH₂", "length_ang": 2.292, "bond_order": 0.27, "charge": -0.75, "hydrogen_bonds_accepted": 0, "angle_from_the_leaving_atom": 86}, {"atoms": "In2–O9", "group": "OH₂", "length_ang": 2.278, "bond_order": 0.28, "charge": -0.75, "hydrogen_bonds_accepted": 0, "angle_from_the_leaving_atom": 88}]}, {"point": "held point 1", "what": "No lower saddle was found for this part, in which In2–F6 forms. In its place this is the structure relaxed with In2–F6 held apart, from which DFT falls to the bonded side when it's let go.", "force_left_on_that_bond_eV_per_ang": 0.09, "free_energy_at_25_C_kJ_per_mol": {"ωB97M-V": 51.3, "PBE0-D3(BJ)": 56.2, "r²SCAN-D4": 43.6, "LC-ωPBE-D3(BJ)": 35.4, "ωB97M-V in C-PCM": 50.9}, "energy_without_thermal_terms_by_ωB97M-V_kJ_per_mol": -14.9, "centre": "In2", "centre's_charge": 1.2, "centre's_neighbours": [{"atoms": "In2–P5", "group": "PH₃, which leaves", "length_ang": 2.597, "bond_order": 0.6, "charge": 0.28}, {"atoms": "In2–O1", "group": "OH₂", "length_ang": 2.291, "bond_order": 0.27, "charge": -0.75, "hydrogen_bonds_accepted": 0, "angle_from_the_leaving_atom": 84}, {"atoms": "In2–Cl3", "group": "Cl", "length_ang": 2.405, "bond_order": 0.73, "charge": -0.51, "hydrogen_bonds_accepted": 0, "angle_from_the_leaving_atom": 114}, {"atoms": "In2–Cl4", "group": "Cl", "length_ang": 2.419, "bond_order": 0.71, "charge": -0.52, "hydrogen_bonds_accepted": 0, "angle_from_the_leaving_atom": 134}, {"atoms": "In2–F6", "group": "F", "length_ang": 3.587, "bond_order": 0, "charge": -0.74, "hydrogen_bonds_accepted": 2, "angle_from_the_leaving_atom": 53}, {"atoms": "In2–O9", "group": "OH₂", "length_ang": 2.284, "bond_order": 0.27, "charge": -0.75, "hydrogen_bonds_accepted": 0, "angle_from_the_leaving_atom": 84}]}, {"point": "intermediate 2", "what": "an intermediate with the bond whole, and a new group other than water on the metal", "molecules": "InH₇PO₂Cl₂F + 2 H₂O", "free_energy_at_25_C_kJ_per_mol": {"ωB97M-V": -0.7, "PBE0-D3(BJ)": 14.3, "r²SCAN-D4": -4.5, "LC-ωPBE-D3(BJ)": -7.8, "ωB97M-V in C-PCM": -14.7}, "energy_without_thermal_terms_by_ωB97M-V_kJ_per_mol": -62.9, "centre": "In2", "centre's_charge": 1.24, "centre's_neighbours": [{"atoms": "In2–P5", "group": "PH₃, which leaves", "length_ang": 2.686, "bond_order": 0.48, "charge": 0.21}, {"atoms": "In2–O1", "group": "OH₂", "length_ang": 2.308, "bond_order": 0.25, "charge": -0.74, "hydrogen_bonds_accepted": 0, "angle_from_the_leaving_atom": 85}, {"atoms": "In2–Cl3", "group": "Cl", "length_ang": 2.481, "bond_order": 0.62, "charge": -0.57, "hydrogen_bonds_accepted": 0, "angle_from_the_leaving_atom": 92}, {"atoms": "In2–Cl4", "group": "Cl", "length_ang": 2.481, "bond_order": 0.62, "charge": -0.57, "hydrogen_bonds_accepted": 0, "angle_from_the_leaving_atom": 92}, {"atoms": "In2–F6", "group": "F", "length_ang": 2.094, "bond_order": 0.38, "charge": -0.67, "hydrogen_bonds_accepted": 1, "angle_from_the_leaving_atom": 169}, {"atoms": "In2–O8", "group": "OH₂", "length_ang": 2.312, "bond_order": 0.25, "charge": -0.74, "hydrogen_bonds_accepted": 0, "angle_from_the_leaving_atom": 85}]}, {"point": "saddle 2", "what": "Between the two ends of its descents, In2–P5 breaks.", "unstable_mode_per_cm": "57i", "that_mode_mostly_changes": ["In2–P5"], "free_energy_at_25_C_kJ_per_mol": {"ωB97M-V": 11.0, "PBE0-D3(BJ)": 32.0, "r²SCAN-D4": 14.1, "LC-ωPBE-D3(BJ)": 10.3, "ωB97M-V in C-PCM": 7.0}, "energy_without_thermal_terms_by_ωB97M-V_kJ_per_mol": -43.6, "centre": "In2", "centre's_charge": 1.34, "centre's_neighbours": [{"atoms": "In2–P5", "group": "PH₃, which leaves", "length_ang": 3.875, "bond_order": 0.07, "charge": 0.06}, {"atoms": "In2–O1", "group": "OH₂", "length_ang": 2.195, "bond_order": 0.34, "charge": -0.74, "hydrogen_bonds_accepted": 0, "angle_from_the_leaving_atom": 70}, {"atoms": "In2–Cl3", "group": "Cl", "length_ang": 2.423, "bond_order": 0.7, "charge": -0.52, "hydrogen_bonds_accepted": 0, "angle_from_the_leaving_atom": 70}, {"atoms": "In2–Cl4", "group": "Cl", "length_ang": 2.406, "bond_order": 0.72, "charge": -0.52, "hydrogen_bonds_accepted": 0, "angle_from_the_leaving_atom": 171}, {"atoms": "In2–F6", "group": "F", "length_ang": 2.091, "bond_order": 0.39, "charge": -0.69, "hydrogen_bonds_accepted": 1, "angle_from_the_leaving_atom": 86}, {"atoms": "In2–O9", "group": "OH₂", "length_ang": 2.284, "bond_order": 0.27, "charge": -0.73, "hydrogen_bonds_accepted": 0, "angle_from_the_leaving_atom": 77}]}, {"point": "the products' complex", "molecules": "InH₆O₃Cl₂F + H₃P + H₂O", "free_energy_at_25_C_kJ_per_mol": {"ωB97M-V": 1.5, "PBE0-D3(BJ)": 28.3, "r²SCAN-D4": 6.4, "LC-ωPBE-D3(BJ)": 2.5, "ωB97M-V in C-PCM": -9.7}, "energy_without_thermal_terms_by_ωB97M-V_kJ_per_mol": -53.7, "centre": "In2", "centre's_charge": 1.36, "centre's_neighbours": [{"atoms": "In2–P5", "group": "PH₃, which leaves", "length_ang": 4.465, "bond_order": 0, "charge": 0.07}, {"atoms": "In2–O1", "group": "OH₂", "length_ang": 2.324, "bond_order": 0.23, "charge": -0.72, "hydrogen_bonds_accepted": 0}, {"atoms": "In2–Cl3", "group": "Cl", "length_ang": 2.467, "bond_order": 0.64, "charge": -0.57, "hydrogen_bonds_accepted": 0}, {"atoms": "In2–Cl4", "group": "Cl", "length_ang": 2.462, "bond_order": 0.64, "charge": -0.57, "hydrogen_bonds_accepted": 0}, {"atoms": "In2–F6", "group": "F", "length_ang": 2.065, "bond_order": 0.42, "charge": -0.73, "hydrogen_bonds_accepted": 0}, {"atoms": "In2–O7", "group": "OH₂", "length_ang": 2.295, "bond_order": 0.26, "charge": -0.73, "hydrogen_bonds_accepted": 0}, {"atoms": "In2–O9", "group": "OH₂", "length_ang": 2.269, "bond_order": 0.27, "charge": -0.73, "hydrogen_bonds_accepted": 0}]}], "barrier": {"at_25_C_kJ_per_mol": {"ωB97M-V": 61.0, "PBE0-D3(BJ)": 62.8, "r²SCAN-D4": 47.0, "LC-ωPBE-D3(BJ)": 49.4, "ωB97M-V in C-PCM": 53.0}, "range_over_the_methods_kJ_per_mol": 15.8, "that_range_as_percent_of_ωB97M-V's_barrier": 26, "by_ωB97M-V_it_runs": "from the separate reactants to saddle 1", "its_parts_by_ωB97M-V_kJ_per_mol": {"energy_in_a_vacuum": 1.1, "the_continuum": 3.4, "zero_point_energy": 0.5, "thermal_enthalpy": -1.4, "minus_T_times_entropy": 57.4}, "the_same_rise_by_the_structures'_B3LYP-D4_kJ_per_mol": 60.1}, "rates": [{"celsius": 25, "barrier_by_ωB97M-V_kJ_per_mol": 61.0, "log10_of_the_rate_per_second_with_1_mol_per_L_of_etchant": {"ωB97M-V": 2.1, "PBE0-D3(BJ)": 1.8, "r²SCAN-D4": 4.6, "LC-ωPBE-D3(BJ)": 4.1, "ωB97M-V in C-PCM": 3.5}}, {"celsius": 80, "barrier_by_ωB97M-V_kJ_per_mol": 71.6, "log10_of_the_rate_per_second_with_1_mol_per_L_of_etchant": {"ωB97M-V": 2.3, "PBE0-D3(BJ)": 2.0, "r²SCAN-D4": 4.3, "LC-ωPBE-D3(BJ)": 4.0, "ωB97M-V in C-PCM": 3.6}}], "other_minima": [{"point": "intermediate 3", "what": "an intermediate with the bond whole, and a new group other than water on the metal", "molecules": "InH₂PCl₂F⁻ + H₃O⁺ + 3 H₂O", "free_energy_at_25_C_kJ_per_mol": {"ωB97M-V": 16.9, "PBE0-D3(BJ)": 10.2, "r²SCAN-D4": 6.8, "LC-ωPBE-D3(BJ)": 17.1, "ωB97M-V in C-PCM": 14.9}, "energy_without_thermal_terms_by_ωB97M-V_kJ_per_mol": -46.4, "centre": "In2", "centre's_charge": 1.11, "centre's_neighbours": [{"atoms": "In2–P5", "group": "PH₂, which leaves", "length_ang": 2.504, "bond_order": 0.94, "charge": -0.22}, {"atoms": "In2–Cl3", "group": "Cl", "length_ang": 2.465, "bond_order": 0.63, "charge": -0.53, "hydrogen_bonds_accepted": 1, "angle_from_the_leaving_atom": 122}, {"atoms": "In2–Cl4", "group": "Cl", "length_ang": 2.462, "bond_order": 0.64, "charge": -0.53, "hydrogen_bonds_accepted": 1, "angle_from_the_leaving_atom": 119}, {"atoms": "In2–F6", "group": "F", "length_ang": 2.109, "bond_order": 0.36, "charge": -0.65, "hydrogen_bonds_accepted": 1, "angle_from_the_leaving_atom": 112}], "imaginary_modes_counted_as_real_per_cm": ["16i"]}, {"point": "intermediate 4", "what": "an intermediate with the bond whole, and a new group other than water on the metal", "molecules": "InH₅POCl₂F + 3 H₂O", "free_energy_at_25_C_kJ_per_mol": {"ωB97M-V": 22.3, "PBE0-D3(BJ)": 23.6, "r²SCAN-D4": 17.8, "LC-ωPBE-D3(BJ)": 24.0, "ωB97M-V in C-PCM": 17.9}, "energy_without_thermal_terms_by_ωB97M-V_kJ_per_mol": -32.6, "centre": "In2", "centre's_charge": 1.08, "centre's_neighbours": [{"atoms": "In2–P5", "group": "PH₂, which leaves", "length_ang": 2.504, "bond_order": 0.91, "charge": -0.24}, {"atoms": "In2–O1", "group": "OH₂", "length_ang": 2.25, "bond_order": 0.29, "charge": -0.73, "hydrogen_bonds_accepted": 0, "angle_from_the_leaving_atom": 123}, {"atoms": "In2–Cl3", "group": "Cl", "length_ang": 2.427, "bond_order": 0.7, "charge": -0.53, "hydrogen_bonds_accepted": 0, "angle_from_the_leaving_atom": 131}, {"atoms": "In2–Cl4", "group": "Cl", "length_ang": 2.514, "bond_order": 0.58, "charge": -0.58, "hydrogen_bonds_accepted": 1, "angle_from_the_leaving_atom": 107}, {"atoms": "In2–F6", "group": "FH", "length_ang": 2.624, "bond_order": 0.12, "charge": -0.56, "hydrogen_bonds_accepted": 0, "angle_from_the_leaving_atom": 82}]}], "ways_into_side_wells": [{"from": "the reactants' complex", "to": "intermediate 3", "point": "saddle 3", "what": "Between the two ends of its descents, In2–F6 forms and H17 moves from F6 to O7.", "unstable_mode_per_cm": "94i", "that_mode_mostly_changes": ["In2–F6", "F6–H17", "O7–H17"], "free_energy_at_25_C_kJ_per_mol": {"ωB97M-V": 30.4, "PBE0-D3(BJ)": 30.4, "r²SCAN-D4": 21.0, "LC-ωPBE-D3(BJ)": 30.8, "ωB97M-V in C-PCM": 28.5}, "energy_without_thermal_terms_by_ωB97M-V_kJ_per_mol": -28.8, "centre": "In2", "centre's_charge": 1.07, "centre's_neighbours": [{"atoms": "In2–P5", "group": "PH₂, which leaves", "length_ang": 2.506, "bond_order": 0.91, "charge": -0.24}, {"atoms": "In2–O1", "group": "OH₂", "length_ang": 2.267, "bond_order": 0.28, "charge": -0.71, "hydrogen_bonds_accepted": 1, "angle_from_the_leaving_atom": 118}, {"atoms": "In2–Cl3", "group": "Cl", "length_ang": 2.432, "bond_order": 0.69, "charge": -0.53, "hydrogen_bonds_accepted": 0, "angle_from_the_leaving_atom": 133}, {"atoms": "In2–Cl4", "group": "Cl", "length_ang": 2.511, "bond_order": 0.6, "charge": -0.59, "hydrogen_bonds_accepted": 0, "angle_from_the_leaving_atom": 106}, {"atoms": "In2–F6", "group": "F", "length_ang": 2.55, "bond_order": 0.14, "charge": -0.58, "hydrogen_bonds_accepted": 2, "angle_from_the_leaving_atom": 84}], "other_changing_bonds": [{"atoms": "F6–H17", "length_ang": 1.156, "bond_order": 0.39}, {"atoms": "O7–H17", "length_ang": 1.193, "bond_order": 0.43}]}, {"from": "the reactants' complex", "to": "intermediate 4", "point": "saddle 4", "what": "Between the two ends of its descents, In2–F6 forms.", "unstable_mode_per_cm": "17i", "that_mode_mostly_changes": ["In2–F6"], "free_energy_at_25_C_kJ_per_mol": {"ωB97M-V": 24.2, "PBE0-D3(BJ)": 25.5, "r²SCAN-D4": 20.2, "LC-ωPBE-D3(BJ)": 25.8, "ωB97M-V in C-PCM": 18.6}, "energy_without_thermal_terms_by_ωB97M-V_kJ_per_mol": -32.3, "centre": "In2", "centre's_charge": 1.07, "centre's_neighbours": [{"atoms": "In2–P5", "group": "PH₂, which leaves", "length_ang": 2.504, "bond_order": 0.91, "charge": -0.24}, {"atoms": "In2–O1", "group": "OH₂", "length_ang": 2.246, "bond_order": 0.29, "charge": -0.73, "hydrogen_bonds_accepted": 0, "angle_from_the_leaving_atom": 123}, {"atoms": "In2–Cl3", "group": "Cl", "length_ang": 2.429, "bond_order": 0.69, "charge": -0.53, "hydrogen_bonds_accepted": 0, "angle_from_the_leaving_atom": 129}, {"atoms": "In2–Cl4", "group": "Cl", "length_ang": 2.504, "bond_order": 0.6, "charge": -0.58, "hydrogen_bonds_accepted": 0, "angle_from_the_leaving_atom": 108}, {"atoms": "In2–F6", "group": "FH", "length_ang": 2.672, "bond_order": 0.11, "charge": -0.56, "hydrogen_bonds_accepted": 0, "angle_from_the_leaving_atom": 81}]}], "net_reaction": {"about": "That bond's reaction with the neutral reagent, between separate molecules in the continuum with no explicit water, each at 1 mol/L but for water, which is pure. Against eight measured equilibria, ωB97M-V's net reactions are 28 kJ/mol (109%) too favourable for the four in which HF replaces a borate's OH, and 6 (47%) off on average for the rest. Against the NBS tables (Wagman et al., J. Phys. Chem. Ref. Data 11, Suppl. 2, 1982), ωB97M-V in SMD hydrates a lone HF 14 kJ/mol (43%) too weakly, and a water 4 kJ/mol (16%) too strongly, which by itself makes the side with HF too high.", "smiles": "F + [OH2]->[In]([PH2])([Cl])[Cl] >> P + [OH2]->[In]([F])([Cl])[Cl]", "free_energy_at_25_C_kJ_per_mol": {"ωB97M-V": -4.7, "PBE0-D3(BJ)": 8.3, "r²SCAN-D4": -4.0, "LC-ωPBE-D3(BJ)": -9.6, "CCSD(T)": -2.7, "ωB97M-V in C-PCM": 1.9}, "energy_without_thermal_terms_by_ωB97M-V_kJ_per_mol": 3.3}, "other_saddles_or_held_points": {"about": "These are the structures' own B3LYP-D4 energies, with no thermal terms, above the reactants' complex. None is on the paths above.", "list": [{"between": ["intermediate 3", "intermediate 2"], "is_a_saddle": true, "energy_kJ_per_mol": 47.3, "changing_bonds_ang": ["P–H 1.59", "O–H 1.39"]}, {"between": ["the reactants' complex", "intermediate 2"], "is_a_saddle": true, "energy_kJ_per_mol": 54.3, "changing_bonds_ang": ["P–H 1.59", "F–H 1.27"]}, {"between": ["the products' complex", "intermediate 1"], "is_a_saddle": true, "energy_kJ_per_mol": 60.8, "changing_bonds_ang": ["In–P 2.70", "In–F 2.39"]}]}, "starts_in_the_search": 9849, "doubts": ["Some of these results are doubtful; see the notes after them."], "series": ["InCl₂(H₂O) bound to an element of group V, in which what changes is the group that leaves", "InCl₂(H₂O)–PH₂ with each etchant"], "structures_ang": {"the separate cluster": ["O -1.457 1.219 0.413", "In -0.078 -0.555 0.003", "P 2.156 0.456 -0.484", "Cl -1.442 -1.635 -1.698", "Cl -0.651 -1.696 2.074", "H -1.400 1.918 -0.262", "H -2.404 1.009 0.494", "H 2.559 -0.665 -1.261", "H 2.718 -0.049 0.721"], "the reactants' complex": ["O -0.767 0.319 0.887", "In -1.723 -1.273 -0.299", "Cl -1.065 -3.124 1.146", "Cl -0.113 -1.442 -2.167", "P -4.116 -0.678 -0.730", "F 2.479 1.980 -0.995", "O 2.459 -0.382 -0.542", "O 1.510 -0.654 2.006", "O -0.178 2.464 -0.544", "H 0.066 0.029 1.340", "H -0.543 1.146 0.360", "H -4.392 -1.949 -1.308", "H -3.806 -0.069 -1.978", "H 0.785 2.410 -0.724", "H 1.720 -0.765 -1.061", "H 2.196 -0.515 0.403", "H 2.483 0.967 -0.800", "H 1.356 -1.561 2.317", "H -0.300 3.291 -0.052", "H 1.948 -0.195 2.742"], "saddle 1": ["O 1.055 -1.144 0.846", "In 0.687 1.141 0.506", "Cl 3.082 1.546 0.997", "Cl -0.219 3.456 0.635", "P 0.659 0.697 -2.038", "F -0.815 -1.651 -2.820", "O 0.383 0.925 2.803", "O -1.192 -2.093 -0.302", "O -1.510 0.368 0.728", "H 0.317 -1.662 0.427", "H 1.872 -1.452 0.423", "H 1.995 0.633 -2.483", "H 0.217 1.858 -2.701", "H -0.142 -0.578 -2.548", "H -0.561 0.827 3.015", "H 0.690 1.680 3.332", "H -1.685 -2.903 -0.105", "H -1.108 -2.027 -1.297", "H -1.583 -0.543 0.337", "H -2.145 0.922 0.246"], "intermediate 1": ["O -1.148 -0.588 1.707", "In 0.572 0.599 0.875", "Cl -0.223 2.669 1.974", "Cl 2.144 -0.259 2.581", "P 2.522 1.802 -0.503", "F -0.930 -1.172 -2.057", "O -0.781 1.086 -0.910", "O -2.568 -1.800 -0.141", "O 0.953 -1.268 -0.373", "H -1.760 -0.060 2.245", "H -1.713 -1.064 1.016", "H 3.348 2.636 0.273", "H 2.148 2.658 -1.555", "H -1.660 1.397 -0.641", "H 3.462 0.962 -1.127", "H -0.932 0.252 -1.462", "H -1.993 -1.648 -0.942", "H -2.600 -2.761 -0.018", "H 0.916 -2.086 0.149", "H 0.242 -1.353 -1.091"], "held point 1": ["O 2.004 -1.324 0.927", "In 0.002 -0.369 1.500", "Cl -0.417 -1.708 3.454", "Cl 1.125 1.701 2.055", "P -0.815 -1.444 -0.718", "F 0.277 1.015 -1.798", "O 2.554 0.048 -1.222", "O -1.681 2.186 -0.687", "O -2.011 0.709 1.432", "H 2.319 -0.838 0.093", "H 2.700 -1.211 1.595", "H -1.815 -0.752 -1.411", "H -1.404 -2.699 -0.478", "H 1.655 0.441 -1.474", "H 0.173 -1.735 -1.667", "H 2.824 -0.492 -1.980", "H -0.903 1.733 -1.152", "H -2.419 2.146 -1.314", "H -1.972 1.336 0.633", "H -2.196 1.258 2.211"], "intermediate 2": ["O 1.337 -0.223 -0.772", "In -0.934 -0.618 -0.883", "Cl -3.347 -1.071 -0.526", "Cl -0.673 -1.037 -3.314", "P -0.295 -3.158 -0.288", "F -1.168 1.454 -1.080", "O 0.018 3.354 0.280", "O -0.735 -0.264 1.393", "O 1.407 1.359 1.397", "H 1.552 0.384 -0.015", "H 1.682 0.207 -1.571", "H 1.031 -3.570 -0.518", "H -0.502 -3.586 1.037", "H 1.024 2.220 1.076", "H -0.451 2.682 -0.282", "H 0.024 0.348 1.589", "H 0.491 3.925 -0.344", "H -1.020 -4.122 -1.013", "H 2.085 1.565 2.057", "H -1.523 0.152 1.779"], "saddle 2": ["O -0.953 -0.300 1.205", "In -1.620 1.024 -0.414", "Cl -0.746 2.220 -2.331", "Cl -4.023 0.972 -0.294", "P 2.214 0.506 -0.629", "F -1.193 2.566 0.931", "O 0.103 -2.464 -0.058", "O 0.316 1.425 2.785", "O -1.424 -0.892 -1.641", "H -0.463 -1.104 0.903", "H -0.381 0.191 1.863", "H 3.044 1.237 -1.520", "H 3.263 -0.320 -0.140", "H 1.054 -2.539 -0.241", "H 1.782 -0.425 -1.609", "H -0.190 -3.357 0.183", "H -0.146 2.057 2.183", "H 1.256 1.507 2.563", "H -0.834 -1.564 -1.209", "H -1.060 -0.739 -2.529"], "the products' complex": ["O -0.106 -2.619 0.913", "In 0.990 -1.088 -0.449", "Cl -0.343 -1.818 -2.393", "Cl 2.227 0.806 -1.423", "P -1.915 1.648 -2.452", "F 2.458 -2.538 -0.535", "O 1.899 -0.554 1.589", "O 0.435 1.642 2.270", "O -0.740 0.180 0.289", "H -1.058 -2.440 0.998", "H -0.041 -3.538 0.604", "H -2.482 2.924 -2.705", "H -0.929 1.720 -3.466", "H 1.764 -1.263 2.239", "H -2.858 0.915 -3.215", "H 1.465 0.249 1.973", "H 0.816 2.515 2.080", "H 0.012 1.726 3.140", "H -0.444 0.826 0.978", "H -1.150 0.708 -0.435"], "intermediate 3": ["O 1.347 -1.979 0.812", "In -0.656 0.354 -2.263", "Cl -2.216 0.507 -0.360", "Cl 0.073 -1.996 -2.189", "P -1.173 1.413 -4.472", "F 1.017 1.253 -1.347", "O 0.678 1.153 2.775", "O 2.102 0.462 0.750", "O -0.873 -1.035 2.150", "H 1.883 -0.549 0.759", "H 1.016 -2.135 -0.095", "H -2.018 0.334 -4.854", "H -2.237 2.183 -3.926", "H 0.165 1.969 2.662", "H -1.401 -0.683 1.404", "H 0.023 0.418 2.697", "H 1.671 0.822 -0.104", "H 1.572 0.840 1.544", "H 0.530 -1.819 1.343", "H -1.502 -1.511 2.714"], "intermediate 4": ["O 1.261 0.356 -1.197", "In 0.909 -1.620 -0.180", "Cl 1.895 -3.027 -1.893", "Cl 2.892 -1.073 1.264", "P -1.017 -2.044 1.363", "F -1.044 -1.236 -1.890", "O 1.509 1.926 0.947", "O -2.176 0.772 -1.252", "O -1.262 1.524 1.134", "H 1.356 1.079 -0.517", "H 0.539 0.627 -1.789", "H -1.588 -3.051 0.541", "H -0.280 -2.956 2.166", "H -2.012 1.481 -1.895", "H 1.946 2.792 0.979", "H 2.079 1.318 1.454", "H -1.550 -0.362 -1.625", "H -1.807 1.097 -0.376", "H -1.359 0.701 1.641", "H -0.294 1.697 1.124"], "saddle 3": ["O 1.453 0.693 0.521", "In -0.367 0.141 1.755", "Cl -1.156 2.324 2.482", "Cl 1.258 -0.344 3.607", "P -1.528 -2.022 1.250", "F -1.324 0.874 -0.492", "O -0.848 -0.779 -2.091", "O 1.529 -1.459 -1.283", "O 0.651 2.674 -0.994", "H 1.303 1.497 -0.070", "H 2.234 0.877 1.070", "H -1.783 -2.289 2.623", "H -2.789 -1.403 1.030", "H -0.220 2.222 -0.995", "H -1.470 -1.521 -2.006", "H 0.066 -1.131 -1.821", "H -1.124 0.055 -1.283", "H 1.528 -2.297 -0.793", "H 0.953 2.650 -1.915", "H 1.633 -0.762 -0.597"], "saddle 4": ["O 1.311 0.319 -1.195", "In 0.940 -1.633 -0.148", "Cl 1.923 -3.061 -1.850", "Cl 2.895 -1.098 1.321", "P -1.048 -2.059 1.312", "F -0.995 -1.165 -1.930", "O 1.513 1.951 0.907", "O -2.223 0.752 -1.194", "O -1.246 1.537 1.153", "H 1.380 1.062 -0.535", "H 0.592 0.551 -1.807", "H -1.585 -3.058 0.455", "H -0.345 -2.982 2.133", "H -2.143 1.480 -1.830", "H 1.928 2.828 0.914", "H 2.085 1.380 1.452", "H -1.541 -0.331 -1.622", "H -1.833 1.088 -0.332", "H -1.329 0.724 1.678", "H -0.279 1.713 1.119"]}, "notes_on_the_results": {"doubts": ["For saddle 4: the surface is so flat that the vibrations don't confirm it as a saddle."]}, "run_times": ["search by a learned potential (OrbMol-v2) plus a model of solvation, 5 runs (11 to 20 atoms): 125 to 1,953 s each on 16 vCPUs (AMD EPYC).", "convergence of saddles, with the descents to their ends, by B3LYP-D4 in C-PCM water, in PySCF, 16 runs (20 atoms): 64 to 1,115 s each on 8 vCPUs (AMD EPYC, Intel Xeon).", "relaxation of the lowest candidates by B3LYP-D4 in C-PCM water, in PySCF, 6 runs (20 atoms): 220 to 376 s each on 8 vCPUs (AMD EPYC, Intel Xeon).", "vibrations by B3LYP-D4 in C-PCM water, in PySCF, 12 runs (20 atoms): 401 to 686 s each on 16 vCPUs (AMD EPYC, Intel Xeon).", "def2-TZVPD single points in PySCF, in four functionals in SMD water, and in ωB97M-V also in C-PCM and a vacuum, 21 runs (2 to 20 atoms): 11 to 706 s each on 4 vCPUs (AMD EPYC, Intel Xeon).", "search by a learned potential (OrbMol-v2) plus a model of solvation, 4 runs (2 to 9 atoms): 11 to 198 s each on 4 vCPUs (AMD EPYC).", "relaxation of the lowest candidates by B3LYP-D4 in C-PCM water, in PySCF, 9 runs (2 to 11 atoms): 12 to 133 s each on 4 vCPUs (AMD EPYC, Intel Xeon).", "vibrations by B3LYP-D4 in C-PCM water, in PySCF, 6 runs (2 to 11 atoms): 7 to 212 s each on 4 vCPUs (AMD EPYC, Intel Xeon)."]}